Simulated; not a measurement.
{"series": "The Σ11 (7 7 10)/(1 1 14)[1-10] asymmetric tilt boundary in bcc crystals", "what_changes": "the crystal", "about": "These values are gathered from the members' own records, and the series may have further members that aren't given here. A pair of members is compared in the methods that have both. The methods disagree on it if two put it in opposite orders, each by more than any stated margin, and it's otherwise too close to tell if one is within that margin. Signs are counted likewise. A percentage is null where the mean size is within the margin. Agreement between methods doesn't show that they're right.", "quantities": [{"quantity": "the boundary's energy, in J/m²", "methods_and_checks": ["DFT at 0 K in the DFT code, on the lowest form that a search with potentials found, but for any that was set aside. r²SCAN relaxed it, and PBEsol and RPBE are single points, scaled to their own bulk volumes. The parted faces keep the boundary's repeat, with no larger reconstruction, and may keep part of the boundary. This sort missed its lab check, of clean boundaries in metals. The median of three of our higher-energy boundaries stood for a polycrystal. The energies were measured hot, and ours are at 0 K. Works of separation are unchecked."], "members": [{"member": "Mo", "r²SCAN": 2.154, "PBEsol": 2.101, "RPBE": 1.923}, {"member": "Ta", "note": "A lower candidate was set aside, since its grains had distorted to their middles or its relaxation hadn't ended. The grains are distorted even in their middles (an atom's neighbours lie up to 0.18 Å from their places), so the two boundaries interact. ", "r²SCAN": 1.374, "PBEsol": 1.403, "RPBE": 1.273}, {"member": "W", "r²SCAN": 2.775, "PBEsol": 2.652, "RPBE": 2.463}], "agreement": {"margin": 0.02, "all methods": {"on_each_member's_sign": {"agree": 3, "disagree": 0}, "on_each_pair's_order": {"agree": 3, "disagree": 0}}, "PBEsol against r²SCAN": {"on_each_member's_sign": {"agree": 3, "disagree": 0}, "on_each_pair's_order": {"agree": 3, "disagree": 0}, "mean_difference": -0.049, "mean_absolute_difference_as_percent_of_the_mean_size": 3.3, "mean_absolute_difference_in_changes_between_members_as_percent_of_their_mean_size": 10.8}, "RPBE against r²SCAN": {"on_each_member's_sign": {"agree": 3, "disagree": 0}, "on_each_pair's_order": {"agree": 3, "disagree": 0}, "mean_difference": -0.215, "mean_absolute_difference_as_percent_of_the_mean_size": 10.2, "mean_absolute_difference_in_changes_between_members_as_percent_of_their_mean_size": 15.1}}}, {"quantity": "the work of separation, in J/m²", "methods_and_checks": ["DFT at 0 K in the DFT code, on the lowest form that a search with potentials found, but for any that was set aside. r²SCAN relaxed it, and PBEsol and RPBE are single points, scaled to their own bulk volumes. The parted faces keep the boundary's repeat, with no larger reconstruction, and may keep part of the boundary. This sort missed its lab check, of clean boundaries in metals. The median of three of our higher-energy boundaries stood for a polycrystal. The energies were measured hot, and ours are at 0 K. Works of separation are unchecked."], "members": [{"member": "Mo", "r²SCAN": 4.53, "PBEsol": 4.84, "RPBE": 3.9}, {"member": "Ta", "note": "A lower candidate was set aside, since its grains had distorted to their middles or its relaxation hadn't ended. The grains are distorted even in their middles (an atom's neighbours lie up to 0.18 Å from their places), so the two boundaries interact. ", "r²SCAN": 4.46, "PBEsol": 4.58, "RPBE": 3.82}, {"member": "W", "r²SCAN": 5.34, "PBEsol": 5.54, "RPBE": 4.65}], "agreement": {"margin": 0.04, "all methods": {"on_each_member's_sign": {"agree": 3, "disagree": 0}, "on_each_pair's_order": {"agree": 3, "disagree": 0}}, "PBEsol against r²SCAN": {"on_each_member's_sign": {"agree": 3, "disagree": 0}, "on_each_pair's_order": {"agree": 3, "disagree": 0}, "mean_difference": 0.21, "mean_absolute_difference_as_percent_of_the_mean_size": 4.4, "mean_absolute_difference_in_changes_between_members_as_percent_of_their_mean_size": 21.6}, "RPBE against r²SCAN": {"on_each_member's_sign": {"agree": 3, "disagree": 0}, "on_each_pair's_order": {"agree": 3, "disagree": 0}, "mean_difference": -0.653, "mean_absolute_difference_as_percent_of_the_mean_size": 13.7, "mean_absolute_difference_in_changes_between_members_as_percent_of_their_mean_size": 6.8}}}, {"quantity": "the excess volume, in Å³/Å²", "methods_and_checks": ["DFT at 0 K in the DFT code, on the lowest form that a search with potentials found, but for any that was set aside. r²SCAN relaxed it, and PBEsol and RPBE are single points, scaled to their own bulk volumes. The parted faces keep the boundary's repeat, with no larger reconstruction, and may keep part of the boundary. This sort missed its lab check, of clean boundaries in metals. The median of three of our higher-energy boundaries stood for a polycrystal. The energies were measured hot, and ours are at 0 K. Works of separation are unchecked."], "members": [{"member": "Mo", "r²SCAN": 0.26}, {"member": "Ta", "note": "A lower candidate was set aside, since its grains had distorted to their middles or its relaxation hadn't ended. The grains are distorted even in their middles (an atom's neighbours lie up to 0.18 Å from their places), so the two boundaries interact. ", "r²SCAN": 0.2}, {"member": "W", "r²SCAN": 0.32}]}]}